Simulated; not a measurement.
{"material": "MoCo2B4", "space_group": "Immm (71)", "method": "Plane-wave PAW DFT in our DFT code, on a perfect, fully ordered crystal, which may really be disordered, or stable only at another pressure or temperature. The main method, r²SCAN, relaxed it at 0 K within its space group, and searched its primitive cell for a lower electronic or magnetic state. Its Fermi surface is in r²SCAN, PBEsol, LAK (the meta-GGA of Lebeda, Aschebrock and Kümmel), HSE06 and r²SCAN with spin–orbit coupling, all from that structure and any moments, with no further search. Spin–orbit coupling is left out unless it's named. The interpolated bands were cut into sheets at a row of energies, for a thermal mean at 295 K, and Chambers's formula was summed over the electrons' semiclassical orbits on them, without magnetic breakdown. Except in any section on phonons, the scattering isn't calculated. Every state is assumed to have either the same mean free path λ or the same relaxation time, whose size then cancels from the weak-field Hall coefficient.", "definitions": "The Hall tensor R is that of E = (R B) × J, and is negative for electrons. Its mean is a third of its trace. The Hall density is 1/|eR|, from that mean, and counts the carriers only for a single round pocket. ρλ is the resistivity times an equal path, and its mean is that of the mean conductivity. The Hall mobility is the size of the mean R over the mean resistivity, so in an anisotropic metal it mixes directions. It's left out where the anisotropy is extreme, or puts it above the mobility for every choice of axes. The ballistic conductance is per area of the named plane. x lies along a, y in the plane of a and b, and z at right angles to both.", "tests": "Our tests, as shares of a Hall tensor's largest component (or of 0.5e-10 m³/C, if that is more), for assumed scattering: in the main method, finer meshes and sheets moved about 4,000 metals' tensors at 0 K by a median 0.3%, about one in 100 by over 10%, and the worst by 56%. Our own sum over the triangles stands in for the orbits where the usual sheets failed, where ρλ differs over tenfold between directions, or where the tensors at 0 and 295 K lie very far apart. In PBEsol, VASP with BoltzTraP2 repeated 131 cells of up to 8 atoms within a median 2.5% for equal paths and 5% for equal times, though a tenth were over about 20% off, and the worst 73%. The finer settings moved the mean transverse magnetoresistance at 100 T nm by a median 0.3% of itself and up to 20%, where it's over 0.001%. HSE06's k-mesh is twice as coarse as the others', and neither it nor the phonons' meshes were tested.", "lab_check": "Our Hall coefficients missed their lab check, which was fixed beforehand for equal paths. In 15 nonmagnetic compounds at room temperature, two of them silicides and none an aluminide, the main method's differed from the measured ones by a median 59%, with one sign wrong, and 5 of 14 elements' signs were wrong too. For equal times the compounds' differed by 57%, with no sign wrong. With the phonons' own scattering they differed by 39%, with no sign wrong, in the 14 that gave a value. Most of the measurements are of films or were read off figures, and three doubtful ones were left out. Other studies of three of our worst misses, which we looked for only afterwards, differ from those used by up to tenfold and lie nearer to ours, so these figures may overstate our errors up to twofold.", "doubts": ["Some of these results are doubtful; see the notes after them."], "with_the_phonons'_scattering": {"method": "The linearised Boltzmann equation was solved at 295 K, at each functional's own 0 K lattice and without spin–orbit coupling, with harmonic phonons and their couplings from density-functional perturbation theory. It leaves out thermal expansion, anharmonicity, defects and all other scattering. The mean free path is ρλ over the resistivity, averaged over three axes.", "doubts": ["Some of these results are doubtful; see the notes after them."], "by_method": {"r²SCAN": {"Hall_coefficient_1e-10_m3_C": {"field along a": 0.242, "field along b": -1.62, "field along c": 0.733, "mean": -0.215}, "resistivity_uohm_cm": {"along a": 10.8, "along b": 8.84, "along c": 14.7, "mean": 11.0}, "mean_free_path_nm": 13.5, "Hall_mobility_cm2_V_s": 2.0, "cell_lengths_A": [3.012, 3.045, 12.366]}}, "the_resistivity's_lab_check": "This method missed its lab check. At room temperature the main method differed from the measured phonon-limited resistivities of 10 compounds by a factor of 1.6 on average (7 too low). Studies of one compound can differ by 70%. It differed from 16 less certain values, most of which include defects' resistance, by a factor of 1.9 on average (15 too low).", "notes_on_the_results": {"doubts": ["In r²SCAN the program puts the Hall tensor's numerical error at over 5%."]}}, "Hall_coefficient_at_295_K_for_assumed_scattering_1e-10_m3_C": {"r²SCAN": {"equal_mean_free_paths": {"field along a": -1.08, "field along b": -2.01, "field along c": -1.02, "mean": -1.37}, "equal_relaxation_times": {"field along a": -0.049, "field along b": -0.99, "field along c": 0.545, "mean": -0.165}}, "PBEsol": {"equal_mean_free_paths": {"field along a": -1.15, "field along b": -1.85, "field along c": -1.09, "mean": -1.36}, "equal_relaxation_times": {"field along a": -0.048, "field along b": -0.665, "field along c": 0.471, "mean": -0.081}}, "LAK": {"equal_mean_free_paths": {"field along a": -0.974, "field along b": -2.19, "field along c": -0.913, "mean": -1.36}, "equal_relaxation_times": {"field along a": -0.066, "field along b": -1.28, "field along c": 0.561, "mean": -0.262}}, "HSE06": {"equal_mean_free_paths": {"field along a": -1.23, "field along b": -2.33, "field along c": -0.986, "mean": -1.51}, "equal_relaxation_times": {"field along a": -0.175, "field along b": -1.8, "field along c": 0.45, "mean": -0.507}}, "r²SCAN with spin–orbit coupling": {"equal_mean_free_paths": {"field along a": -1.07, "field along b": -2.01, "field along c": -1.0, "mean": -1.36}, "equal_relaxation_times": {"field along a": 0.136, "field along b": -0.807, "field along c": 0.595, "mean": -0.025}}}, "its_mean_for_equal_paths": {"sign": "All 5 methods with a value have it negative, though they share that assumption.", "range_across_methods_1e-10_m3_C": 0.15, "as_percent_of_their_mean_size": 11.0}, "from_that_mean": {"r²SCAN": {"sign": "as of electrons", "Hall_density_1e22_per_cm3": 4.56, "Hall_density_per_atom": 0.369, "Hall_mobility_for_each_nm_of_path_cm2_V_s": 0.938}, "PBEsol": {"sign": "as of electrons", "Hall_density_1e22_per_cm3": 4.58, "Hall_density_per_atom": 0.371, "Hall_mobility_for_each_nm_of_path_cm2_V_s": 0.936}, "LAK": {"sign": "as of electrons", "Hall_density_1e22_per_cm3": 4.6, "Hall_density_per_atom": 0.372, "Hall_mobility_for_each_nm_of_path_cm2_V_s": 0.926}, "HSE06": {"sign": "as of electrons", "Hall_density_1e22_per_cm3": 4.12, "Hall_density_per_atom": 0.334, "Hall_mobility_for_each_nm_of_path_cm2_V_s": 1.03}, "r²SCAN with spin–orbit coupling": {"sign": "as of electrons", "Hall_density_1e22_per_cm3": 4.59, "Hall_density_per_atom": 0.372, "Hall_mobility_for_each_nm_of_path_cm2_V_s": 0.926}}, "by_band_in_r²SCAN_for_equal_paths": {"about": "The bands near the Fermi level, upwards in energy, but for those with next to no part. Two that a screw axis sticks together on a face of the zone count as one.", "bands": [{"percent_of_the_conductivity": 36.6, "part_of_the_mean_Hall_coefficient_1e-10_m3_C": 0.83}, {"percent_of_the_conductivity": 59.4, "part_of_the_mean_Hall_coefficient_1e-10_m3_C": -1.12}, {"percent_of_the_conductivity": 4.0, "part_of_the_mean_Hall_coefficient_1e-10_m3_C": -1.08}]}, "magnetoresistance": {"about": "The rise of the resistivity in a field, in % and to no finer than 0.001, for equal paths. It depends only on the field times the path. A mean is over fields and currents along x, y and z. These values have no lab check.", "transverse_mean": {"r²SCAN": {"100 T nm": 0.81, "1000 T nm": 25.0}, "PBEsol": {"100 T nm": 0.85, "1000 T nm": 25.0}, "LAK": {"100 T nm": 0.75, "1000 T nm": 25.0}, "HSE06": {"100 T nm": 0.58, "1000 T nm": 24.0}, "r²SCAN with spin–orbit coupling": {"100 T nm": 0.74, "1000 T nm": 25.0}}, "longitudinal_mean": {"r²SCAN": {"100 T nm": 0.33, "1000 T nm": 11.0}, "PBEsol": {"100 T nm": 0.34, "1000 T nm": 11.0}, "LAK": {"100 T nm": 0.32, "1000 T nm": 11.0}, "HSE06": {"100 T nm": 0.26, "1000 T nm": 11.0}, "r²SCAN with spin–orbit coupling": {"100 T nm": 0.31, "1000 T nm": 11.0}}, "in_r²SCAN_at_100_T_nm": {"field along x": {"current along x": 0.31, "current along y": 0.38, "current along z": 1.6}, "field along y": {"current along x": 0.33, "current along y": 0.28, "current along z": 1.2}, "field along z": {"current along x": 0.69, "current along y": 0.63, "current along z": 0.41}}}, "Fermi_surface": {"r²SCAN": {"rho_lambda_1e-16_ohm_m2": {"along a": 13.9, "along b": 11.3, "along c": 22.1, "mean": 14.6}, "mean_speed_1e5_m_s": 4.65, "ballistic_conductance_1e15_S_m2": {"(001)": 0.393, "(100)": 0.513, "(010)": 0.598, "(110)": 0.576, "(101)": 0.51, "(011)": 0.588, "(111)": 0.572}}, "PBEsol": {"rho_lambda_1e-16_ohm_m2": {"along a": 13.7, "along b": 11.6, "along c": 21.6, "mean": 14.6}, "mean_speed_1e5_m_s": 4.48, "ballistic_conductance_1e15_S_m2": {"(001)": 0.398, "(100)": 0.522, "(010)": 0.592, "(110)": 0.574, "(101)": 0.519, "(011)": 0.582, "(111)": 0.57}}, "LAK": {"rho_lambda_1e-16_ohm_m2": {"along a": 14.2, "along b": 11.2, "along c": 22.6, "mean": 14.7}, "mean_speed_1e5_m_s": 4.62, "ballistic_conductance_1e15_S_m2": {"(001)": 0.39, "(100)": 0.505, "(010)": 0.602, "(110)": 0.578, "(101)": 0.502, "(011)": 0.591, "(111)": 0.573}}, "HSE06": {"rho_lambda_1e-16_ohm_m2": {"along a": 14.1, "along b": 10.9, "along c": 24.2, "mean": 14.7}, "mean_speed_1e5_m_s": 5.97, "ballistic_conductance_1e15_S_m2": {"(001)": 0.378, "(100)": 0.51, "(010)": 0.613, "(110)": 0.586, "(101)": 0.505, "(011)": 0.602, "(111)": 0.581}}, "r²SCAN with spin–orbit coupling": {"rho_lambda_1e-16_ohm_m2": {"along a": 14.0, "along b": 11.3, "along c": 22.4, "mean": 14.7}, "mean_speed_1e5_m_s": 4.63, "ballistic_conductance_1e15_S_m2": {"(001)": 0.39, "(100)": 0.512, "(010)": 0.597, "(110)": 0.575, "(101)": 0.508, "(011)": 0.586, "(111)": 0.57}}}, "at_0_K": {"Hall_coefficient_1e-10_m3_C": {"r²SCAN": {"equal_mean_free_paths": {"field along a": -1.15, "field along b": -2.27, "field along c": -1.01, "mean": -1.48}, "equal_relaxation_times": {"field along a": -0.14, "field along b": -1.09, "field along c": 0.56, "mean": -0.223}}}, "largest_change_of_a_component_with_finer_meshes_and_sheets_in_r²SCAN": {"equal_mean_free_paths": {"1e-10_m3_C": 0.004, "percent_of_the_largest_component": 0.2}, "equal_relaxation_times": {"1e-10_m3_C": 0.002, "percent_of_the_largest_component": 0.2}}}, "copper_calculated_likewise": {"Hall_coefficient_at_295_K_1e-10_m3_C": {"with_the_phonons'_scattering": {"r²SCAN": -0.399, "PBEsol": -0.389, "RPBE": -0.477}, "equal_mean_free_paths": {"r²SCAN": -0.357, "PBEsol": -0.358, "LAK": -0.35, "HSE06": -0.375}, "equal_relaxation_times": {"r²SCAN": -0.452, "PBEsol": -0.453, "LAK": -0.444, "HSE06": -0.472}}, "transverse_magnetoresistance_at_100_T_nm_percent": {"r²SCAN": 0.027, "PBEsol": 0.027, "LAK": 0.027, "HSE06": 0.028}}, "structure_in_r²SCAN": {"conventional_cell": {"lengths_A": [3.0121, 3.0446, 12.3658], "angles_deg": [90.0, 90.0, 90.0]}, "primitive_vectors_A": [[-1.506, 1.5223, 6.1829], [1.506, -1.5223, 6.1829], [1.506, 1.5223, -6.1829]], "fractional_sites": [["Mo", 0.0, 0.0, 0.0], ["Co", 0.1856, 0.6856, 0.5], ["Co", 0.8144, 0.3144, 0.5], ["B", 0.425, 0.425, 0.0], ["B", 0.575, 0.575, 0.0], ["B", 0.3477, 0.8477, 0.5], ["B", 0.6523, 0.1523, 0.5]]}, "notes_on_the_results": {"doubts": ["In HSE06 the program warned of a possible lower state, with a gap or unpaired spins, though true metals can get that warning too. None was searched for.", "For a field along at least one axis, the Hall coefficient's sign depends on the scattering."]}, "run_times": ["relaxation of the crystal in our DFT code, with no result as it ran out of memory: 1,019 s on 32 vCPUs (AMD EPYC 9755).", "r²SCAN relaxation of the crystal, with a search for lower electronic states, in our DFT code (7 atoms): 117 s on one H100.", "r²SCAN Fermi sheets at 295 K, with their orbits in a magnetic field, in our DFT code (7 atoms): 303 s on 16 vCPUs (Intel Xeon).", "r²SCAN Fermi sheets at 0 K, with their orbits in a magnetic field, in our DFT code, 2 runs (7 atoms): 130 to 184 s each on 16 vCPUs (AMD EPYC, Intel Xeon).", "PBEsol Fermi sheets at 295 K, with their orbits in a magnetic field, in our DFT code (7 atoms): 304 s on 16 vCPUs (Intel Xeon).", "LAK Fermi sheets at 295 K, with their orbits in a magnetic field, in our DFT code (7 atoms): 501 s on 16 vCPUs (Intel Xeon).", "HSE06 Fermi sheets at 295 K, with their orbits in a magnetic field, in our DFT code (7 atoms): 214 s on 16 vCPUs (AMD EPYC).", "r²SCAN with spin–orbit coupling Fermi sheets at 295 K, with their orbits in a magnetic field, in our DFT code (7 atoms): 819 s on 16 vCPUs (Intel Xeon).", "r²SCAN phonons and their Hall coefficient, in our DFT code (7 atoms): 17,456 s on 32 vCPUs (Intel Xeon)."]}